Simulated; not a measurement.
{"series": "A molecule breaks one of a surface atom's bonds (the etchant: HF; the proton's relay: HF; the atom's end groups: Cl; the atom's bonds to the solid: 3; the kind of bond: one to the solid)", "what_changes": "the surface and its site, and where an atom has unlike bonds the one that breaks", "about": "These values are gathered from the members' own records, and the series may have further members that aren't given here. A pair of members is compared in the methods that have both. The methods disagree on it if two put it in opposite orders, each by more than any stated margin, and it's otherwise too close to tell if one is within that margin. Signs are counted likewise. A percentage is null where the mean size is within the margin. Agreement between methods doesn't show that they're right.", "quantities": [{"quantity": "the barrier from the lowest earlier minimum on the surface to the saddle, in eV", "methods_and_checks": ["Plane-wave PAW DFT on slabs in VASP 6.6.1, with no zero-point terms. A learned potential proposed the structures, r²SCAN+rVV10 converged them, and any other method is a single point on those. Where 17 saddles from the same search were set against experiments, mostly for small molecules on silicon and metals, r²SCAN+rVV10's energy from the gas was off by 0.38 eV on average (70% of their mean size), and too low in 16. Against seven measured activation energies of eliminations from silanes, halodisilanes and germanes in the gas, r²SCAN+rVV10 with zero-point terms was off by 0.18 eV on average (8%), and missed our mark on the changes between like reactions (0.28 eV off, or about 100% of their mean size). On those molecules ωB97M-V (7%) and CCSD(T) (5%) met our marks. The highest step of one atom's removal didn't predict the measured activation energies of eight whole etches of Si and SiO₂, and missed our mark. Three of those, all by halogens or their atoms, had a stage for which no path to a stable product was found, and the other five were off by 0.8 eV on average (about 80%). These checks, and any counts of repeated searches, are from calculations in our DFT code, another code. The quickest 26 of 28 steps that were searched afresh in both codes had the same sort of outcome, though in one a search found only a part of the path. Their r²SCAN+rVV10 barriers and other energies differed by a mean 0.018 eV (under 2%), and by at most 0.05 eV but for two reaction energies (0.13 and 0.28 eV), whose searches probably found different products. The other 2 weren't compared. RPBE has no dispersion term, so can put a state that dispersion binds, as it does a large adsorbed molecule, far too high. The methods' agreement is therefore also counted without it. A value “on a cluster” is a hybrid's on the slab, corrected to the named method on a cluster that is cut from it, and so isn't independent of that hybrid's."], "members": [{"member": "α-cristobalite SiO₂(101) with 4.9 Cl per nm²; site 1; (*O)₃SiCl; bond to *O (a back bond)", "r²SCAN+rVV10": 0.98, "CCSD(T) on a cluster": 1.19, "HSE06-D3(BJ)": 1.02, "rev-vdW-DF2": 1.02, "RPBE": 1.25, "ωB97M-V on a cluster": 1.05}, {"member": "β-Si₃N₄(0001) with 6.0 Cl and 6.0 NH per nm²; site 1; (*N)₂(*NH)SiCl; bond to *N (a back bond)", "note": "Only a later part of the step has a saddle."}, {"member": "β-Si₃N₄(0001) with 6.0 Cl and 6.0 NH per nm²; site 1; (*N)₂(*NH)SiCl; bond to *NH (a back bond)", "note": "Its own record lists a doubt. Its path passes a lower adduct in which the bond stays as a dative one (intermediate 2, 0.87 eV below the product in r²SCAN+rVV10 with the relay still bound, and perhaps far less without it), and like steps that are written as additions stop at that adduct.", "r²SCAN+rVV10": 1.64, "CCSD(T) on a cluster": 1.92, "HSE06-D3(BJ)": 1.8, "rev-vdW-DF2": 1.57, "RPBE": 2.25, "ωB97M-V on a cluster": 1.77}], "agreement": {"margin": 0.03, "all methods but CCSD(T) on a cluster and RPBE and ωB97M-V on a cluster": {"on_each_member's_sign": {"agree": 2, "disagree": 0}, "on_each_pair's_order": {"agree": 1, "disagree": 0}}, "all methods": {"on_each_member's_sign": {"agree": 2, "disagree": 0}, "on_each_pair's_order": {"agree": 1, "disagree": 0}}, "HSE06-D3(BJ) against r²SCAN+rVV10": {"on_each_member's_sign": {"agree": 2, "disagree": 0}, "on_each_pair's_order": {"agree": 1, "disagree": 0}, "mean_difference": 0.1, "mean_absolute_difference_as_percent_of_the_mean_size": 7.6, "mean_absolute_difference_in_changes_between_members_as_percent_of_their_mean_size": 18.2}, "rev-vdW-DF2 against r²SCAN+rVV10": {"on_each_member's_sign": {"agree": 2, "disagree": 0}, "on_each_pair's_order": {"agree": 1, "disagree": 0}, "mean_difference": -0.015, "mean_absolute_difference_as_percent_of_the_mean_size": 4.2, "mean_absolute_difference_in_changes_between_members_as_percent_of_their_mean_size": 16.7}, "CCSD(T) on a cluster against r²SCAN+rVV10": {"on_each_member's_sign": {"agree": 2, "disagree": 0}, "on_each_pair's_order": {"agree": 1, "disagree": 0}, "mean_difference": 0.245, "mean_absolute_difference_as_percent_of_the_mean_size": 18.7, "mean_absolute_difference_in_changes_between_members_as_percent_of_their_mean_size": 10.6}, "RPBE against r²SCAN+rVV10": {"on_each_member's_sign": {"agree": 2, "disagree": 0}, "on_each_pair's_order": {"agree": 1, "disagree": 0}, "mean_difference": 0.44, "mean_absolute_difference_as_percent_of_the_mean_size": 33.6, "mean_absolute_difference_in_changes_between_members_as_percent_of_their_mean_size": 51.5}, "ωB97M-V on a cluster against r²SCAN+rVV10": {"on_each_member's_sign": {"agree": 2, "disagree": 0}, "on_each_pair's_order": {"agree": 1, "disagree": 0}, "mean_difference": 0.1, "mean_absolute_difference_as_percent_of_the_mean_size": 7.6, "mean_absolute_difference_in_changes_between_members_as_percent_of_their_mean_size": 9.1}}}, {"quantity": "the largest rise on the whole way from the reactants to the products, any desorption included, in eV", "methods_and_checks": ["Plane-wave PAW DFT on slabs in VASP 6.6.1, with no zero-point terms. A learned potential proposed the structures, r²SCAN+rVV10 converged them, and any other method is a single point on those. Where 17 saddles from the same search were set against experiments, mostly for small molecules on silicon and metals, r²SCAN+rVV10's energy from the gas was off by 0.38 eV on average (70% of their mean size), and too low in 16. Against seven measured activation energies of eliminations from silanes, halodisilanes and germanes in the gas, r²SCAN+rVV10 with zero-point terms was off by 0.18 eV on average (8%), and missed our mark on the changes between like reactions (0.28 eV off, or about 100% of their mean size). On those molecules ωB97M-V (7%) and CCSD(T) (5%) met our marks. The highest step of one atom's removal didn't predict the measured activation energies of eight whole etches of Si and SiO₂, and missed our mark. Three of those, all by halogens or their atoms, had a stage for which no path to a stable product was found, and the other five were off by 0.8 eV on average (about 80%). These checks, and any counts of repeated searches, are from calculations in our DFT code, another code. The quickest 26 of 28 steps that were searched afresh in both codes had the same sort of outcome, though in one a search found only a part of the path. Their r²SCAN+rVV10 barriers and other energies differed by a mean 0.018 eV (under 2%), and by at most 0.05 eV but for two reaction energies (0.13 and 0.28 eV), whose searches probably found different products. The other 2 weren't compared. RPBE has no dispersion term, so can put a state that dispersion binds, as it does a large adsorbed molecule, far too high. The methods' agreement is therefore also counted without it. A value “on a cluster” is a hybrid's on the slab, corrected to the named method on a cluster that is cut from it, and so isn't independent of that hybrid's."], "members": [{"member": "α-cristobalite SiO₂(101) with 4.9 Cl per nm²; site 1; (*O)₃SiCl; bond to *O (a back bond)", "note": "It includes the relay's own desorption. In r²SCAN+rVV10 its surface after the step lies 0.88 eV above the lowest product found, so a better way to the gas may need up to that much less.", "r²SCAN+rVV10": 1.16, "CCSD(T) on a cluster": 1.19, "HSE06-D3(BJ)": 1.16, "rev-vdW-DF2": 1.18, "RPBE": 1.28, "ωB97M-V on a cluster": 1.14}, {"member": "β-Si₃N₄(0001) with 6.0 Cl and 6.0 NH per nm²; site 1; (*N)₂(*NH)SiCl; bond to *N (a back bond)", "note": "Only a later part of the step has a saddle."}, {"member": "β-Si₃N₄(0001) with 6.0 Cl and 6.0 NH per nm²; site 1; (*N)₂(*NH)SiCl; bond to *NH (a back bond)", "note": "Its own record lists a doubt. Its path passes a lower adduct in which the bond stays as a dative one (intermediate 2, 0.87 eV below the product in r²SCAN+rVV10 with the relay still bound, and perhaps far less without it), and like steps that are written as additions stop at that adduct. It includes the relay's own desorption.", "r²SCAN+rVV10": 1.88, "CCSD(T) on a cluster": 1.96, "HSE06-D3(BJ)": 1.92, "rev-vdW-DF2": 1.74, "RPBE": 2.25, "ωB97M-V on a cluster": 1.92}], "agreement": {"margin": 0.03, "all methods but CCSD(T) on a cluster and RPBE and ωB97M-V on a cluster": {"on_each_member's_sign": {"agree": 2, "disagree": 0}, "on_each_pair's_order": {"agree": 1, "disagree": 0}}, "all methods": {"on_each_member's_sign": {"agree": 2, "disagree": 0}, "on_each_pair's_order": {"agree": 1, "disagree": 0}}, "HSE06-D3(BJ) against r²SCAN+rVV10": {"on_each_member's_sign": {"agree": 2, "disagree": 0}, "on_each_pair's_order": {"agree": 1, "disagree": 0}, "mean_difference": 0.02, "mean_absolute_difference_as_percent_of_the_mean_size": 1.3, "mean_absolute_difference_in_changes_between_members_as_percent_of_their_mean_size": 5.6}, "rev-vdW-DF2 against r²SCAN+rVV10": {"on_each_member's_sign": {"agree": 2, "disagree": 0}, "on_each_pair's_order": {"agree": 1, "disagree": 0}, "mean_difference": -0.06, "mean_absolute_difference_as_percent_of_the_mean_size": 5.3, "mean_absolute_difference_in_changes_between_members_as_percent_of_their_mean_size": 22.2}, "CCSD(T) on a cluster against r²SCAN+rVV10": {"on_each_member's_sign": {"agree": 2, "disagree": 0}, "on_each_pair's_order": {"agree": 1, "disagree": 0}, "mean_difference": 0.055, "mean_absolute_difference_as_percent_of_the_mean_size": 3.6, "mean_absolute_difference_in_changes_between_members_as_percent_of_their_mean_size": 6.9}, "RPBE against r²SCAN+rVV10": {"on_each_member's_sign": {"agree": 2, "disagree": 0}, "on_each_pair's_order": {"agree": 1, "disagree": 0}, "mean_difference": 0.245, "mean_absolute_difference_as_percent_of_the_mean_size": 16.1, "mean_absolute_difference_in_changes_between_members_as_percent_of_their_mean_size": 34.7}, "ωB97M-V on a cluster against r²SCAN+rVV10": {"on_each_member's_sign": {"agree": 2, "disagree": 0}, "on_each_pair's_order": {"agree": 1, "disagree": 0}, "mean_difference": 0.01, "mean_absolute_difference_as_percent_of_the_mean_size": 2.0, "mean_absolute_difference_in_changes_between_members_as_percent_of_their_mean_size": 8.3}}}, {"quantity": "the saddle's energy from the gas, in eV", "methods_and_checks": ["Plane-wave PAW DFT on slabs in VASP 6.6.1, with no zero-point terms. A learned potential proposed the structures, r²SCAN+rVV10 converged them, and any other method is a single point on those. Where 17 saddles from the same search were set against experiments, mostly for small molecules on silicon and metals, r²SCAN+rVV10's energy from the gas was off by 0.38 eV on average (70% of their mean size), and too low in 16. Against seven measured activation energies of eliminations from silanes, halodisilanes and germanes in the gas, r²SCAN+rVV10 with zero-point terms was off by 0.18 eV on average (8%), and missed our mark on the changes between like reactions (0.28 eV off, or about 100% of their mean size). On those molecules ωB97M-V (7%) and CCSD(T) (5%) met our marks. The highest step of one atom's removal didn't predict the measured activation energies of eight whole etches of Si and SiO₂, and missed our mark. Three of those, all by halogens or their atoms, had a stage for which no path to a stable product was found, and the other five were off by 0.8 eV on average (about 80%). These checks, and any counts of repeated searches, are from calculations in our DFT code, another code. The quickest 26 of 28 steps that were searched afresh in both codes had the same sort of outcome, though in one a search found only a part of the path. Their r²SCAN+rVV10 barriers and other energies differed by a mean 0.018 eV (under 2%), and by at most 0.05 eV but for two reaction energies (0.13 and 0.28 eV), whose searches probably found different products. The other 2 weren't compared. RPBE has no dispersion term, so can put a state that dispersion binds, as it does a large adsorbed molecule, far too high. The methods' agreement is therefore also counted without it. A value “on a cluster” is a hybrid's on the slab, corrected to the named method on a cluster that is cut from it, and so isn't independent of that hybrid's."], "members": [{"member": "α-cristobalite SiO₂(101) with 4.9 Cl per nm²; site 1; (*O)₃SiCl; bond to *O (a back bond)", "r²SCAN+rVV10": 0.3, "CCSD(T) on a cluster": 0.71, "HSE06-D3(BJ)": 0.5, "rev-vdW-DF2": 0.46, "RPBE": 1.25, "ωB97M-V on a cluster": 0.52}, {"member": "β-Si₃N₄(0001) with 6.0 Cl and 6.0 NH per nm²; site 1; (*N)₂(*NH)SiCl; bond to *N (a back bond)", "note": "Only a later part of the step has a saddle."}, {"member": "β-Si₃N₄(0001) with 6.0 Cl and 6.0 NH per nm²; site 1; (*N)₂(*NH)SiCl; bond to *NH (a back bond)", "note": "Its own record lists a doubt. Its path passes a lower adduct in which the bond stays as a dative one (intermediate 2, 0.87 eV below the product in r²SCAN+rVV10 with the relay still bound, and perhaps far less without it), and like steps that are written as additions stop at that adduct.", "r²SCAN+rVV10": 1.05, "CCSD(T) on a cluster": 1.47, "HSE06-D3(BJ)": 1.31, "rev-vdW-DF2": 1.08, "RPBE": 2.13, "ωB97M-V on a cluster": 1.29}], "agreement": {"margin": 0.03, "all methods but CCSD(T) on a cluster and RPBE and ωB97M-V on a cluster": {"on_each_member's_sign": {"agree": 2, "disagree": 0}, "on_each_pair's_order": {"agree": 1, "disagree": 0}}, "all methods": {"on_each_member's_sign": {"agree": 2, "disagree": 0}, "on_each_pair's_order": {"agree": 1, "disagree": 0}}, "HSE06-D3(BJ) against r²SCAN+rVV10": {"on_each_member's_sign": {"agree": 2, "disagree": 0}, "on_each_pair's_order": {"agree": 1, "disagree": 0}, "mean_difference": 0.23, "mean_absolute_difference_as_percent_of_the_mean_size": 34.1, "mean_absolute_difference_in_changes_between_members_as_percent_of_their_mean_size": 8.0}, "rev-vdW-DF2 against r²SCAN+rVV10": {"on_each_member's_sign": {"agree": 2, "disagree": 0}, "on_each_pair's_order": {"agree": 1, "disagree": 0}, "mean_difference": 0.095, "mean_absolute_difference_as_percent_of_the_mean_size": 14.1, "mean_absolute_difference_in_changes_between_members_as_percent_of_their_mean_size": 17.3}, "CCSD(T) on a cluster against r²SCAN+rVV10": {"on_each_member's_sign": {"agree": 2, "disagree": 0}, "on_each_pair's_order": {"agree": 1, "disagree": 0}, "mean_difference": 0.415, "mean_absolute_difference_as_percent_of_the_mean_size": 61.5, "mean_absolute_difference_in_changes_between_members_as_percent_of_their_mean_size": 1.3}, "RPBE against r²SCAN+rVV10": {"on_each_member's_sign": {"agree": 2, "disagree": 0}, "on_each_pair's_order": {"agree": 1, "disagree": 0}, "mean_difference": 1.01, "mean_absolute_difference_as_percent_of_the_mean_size": 150.4, "mean_absolute_difference_in_changes_between_members_as_percent_of_their_mean_size": 17.3}, "ωB97M-V on a cluster against r²SCAN+rVV10": {"on_each_member's_sign": {"agree": 2, "disagree": 0}, "on_each_pair's_order": {"agree": 1, "disagree": 0}, "mean_difference": 0.23, "mean_absolute_difference_as_percent_of_the_mean_size": 34.1, "mean_absolute_difference_in_changes_between_members_as_percent_of_their_mean_size": 2.7}}}, {"quantity": "the adsorption energy, in eV", "methods_and_checks": ["Plane-wave PAW DFT on slabs in VASP 6.6.1, with no zero-point terms. A learned potential proposed the structures, r²SCAN+rVV10 converged them, and any other method is a single point on those. Where 17 saddles from the same search were set against experiments, mostly for small molecules on silicon and metals, r²SCAN+rVV10's energy from the gas was off by 0.38 eV on average (70% of their mean size), and too low in 16. Against seven measured activation energies of eliminations from silanes, halodisilanes and germanes in the gas, r²SCAN+rVV10 with zero-point terms was off by 0.18 eV on average (8%), and missed our mark on the changes between like reactions (0.28 eV off, or about 100% of their mean size). On those molecules ωB97M-V (7%) and CCSD(T) (5%) met our marks. The highest step of one atom's removal didn't predict the measured activation energies of eight whole etches of Si and SiO₂, and missed our mark. Three of those, all by halogens or their atoms, had a stage for which no path to a stable product was found, and the other five were off by 0.8 eV on average (about 80%). These checks, and any counts of repeated searches, are from calculations in our DFT code, another code. The quickest 26 of 28 steps that were searched afresh in both codes had the same sort of outcome, though in one a search found only a part of the path. Their r²SCAN+rVV10 barriers and other energies differed by a mean 0.018 eV (under 2%), and by at most 0.05 eV but for two reaction energies (0.13 and 0.28 eV), whose searches probably found different products. The other 2 weren't compared. RPBE has no dispersion term, so can put a state that dispersion binds, as it does a large adsorbed molecule, far too high. The methods' agreement is therefore also counted without it. A value “on a cluster” is a hybrid's on the slab, corrected to the named method on a cluster that is cut from it, and so isn't independent of that hybrid's."], "members": [{"member": "α-cristobalite SiO₂(101) with 4.9 Cl per nm²; site 1; (*O)₃SiCl; bond to *O (a back bond)", "r²SCAN+rVV10": -0.68, "CCSD(T) on a cluster": -0.48, "HSE06-D3(BJ)": -0.52, "rev-vdW-DF2": -0.56, "RPBE": 0.0, "ωB97M-V on a cluster": -0.53}, {"member": "β-Si₃N₄(0001) with 6.0 Cl and 6.0 NH per nm²; site 1; (*N)₂(*NH)SiCl; bond to *N (a back bond)", "note": "Its own record lists a doubt. Its path starts with one bond already parted, for which no saddle was located.", "r²SCAN+rVV10": -0.61, "CCSD(T) on a cluster": -0.47, "HSE06-D3(BJ)": -0.51, "rev-vdW-DF2": -0.52, "RPBE": -0.14, "ωB97M-V on a cluster": -0.51}, {"member": "β-Si₃N₄(0001) with 6.0 Cl and 6.0 NH per nm²; site 1; (*N)₂(*NH)SiCl; bond to *NH (a back bond)", "note": "Its own record lists a doubt. Its path passes a lower adduct in which the bond stays as a dative one (intermediate 2, 0.87 eV below the product in r²SCAN+rVV10 with the relay still bound, and perhaps far less without it), and like steps that are written as additions stop at that adduct.", "r²SCAN+rVV10": -0.59, "CCSD(T) on a cluster": -0.45, "HSE06-D3(BJ)": -0.49, "rev-vdW-DF2": -0.49, "RPBE": -0.11, "ωB97M-V on a cluster": -0.49}], "agreement": {"margin": 0.03, "all methods but CCSD(T) on a cluster and RPBE and ωB97M-V on a cluster": {"on_each_member's_sign": {"agree": 3, "disagree": 0}, "on_each_pair's_order": {"agree": 0, "disagree": 0, "too_close_to_tell": 3}}, "all methods": {"on_each_member's_sign": {"agree": 2, "disagree": 0, "too_close_to_tell": 1}, "on_each_pair's_order": {"agree": 0, "disagree": 2, "too_close_to_tell": 1}}, "HSE06-D3(BJ) against r²SCAN+rVV10": {"on_each_member's_sign": {"agree": 3, "disagree": 0}, "on_each_pair's_order": {"agree": 0, "disagree": 0, "too_close_to_tell": 3}, "mean_difference": 0.12, "mean_absolute_difference_as_percent_of_the_mean_size": 19.1, "mean_absolute_difference_in_changes_between_members_as_percent_of_their_mean_size": 66.7}, "rev-vdW-DF2 against r²SCAN+rVV10": {"on_each_member's_sign": {"agree": 3, "disagree": 0}, "on_each_pair's_order": {"agree": 2, "disagree": 0, "too_close_to_tell": 1}, "mean_difference": 0.103, "mean_absolute_difference_as_percent_of_the_mean_size": 16.5, "mean_absolute_difference_in_changes_between_members_as_percent_of_their_mean_size": 33.3}, "CCSD(T) on a cluster against r²SCAN+rVV10": {"on_each_member's_sign": {"agree": 3, "disagree": 0}, "on_each_pair's_order": {"agree": 0, "disagree": 0, "too_close_to_tell": 3}, "mean_difference": 0.16, "mean_absolute_difference_as_percent_of_the_mean_size": 25.5, "mean_absolute_difference_in_changes_between_members_as_percent_of_their_mean_size": 66.7}, "RPBE against r²SCAN+rVV10": {"on_each_member's_sign": {"agree": 2, "disagree": 0, "too_close_to_tell": 1}, "on_each_pair's_order": {"agree": 0, "disagree": 2, "too_close_to_tell": 1}, "mean_difference": 0.543, "mean_absolute_difference_as_percent_of_the_mean_size": 86.7, "mean_absolute_difference_in_changes_between_members_as_percent_of_their_mean_size": 233.3}, "ωB97M-V on a cluster against r²SCAN+rVV10": {"on_each_member's_sign": {"agree": 3, "disagree": 0}, "on_each_pair's_order": {"agree": 1, "disagree": 0, "too_close_to_tell": 2}, "mean_difference": 0.117, "mean_absolute_difference_as_percent_of_the_mean_size": 18.6, "mean_absolute_difference_in_changes_between_members_as_percent_of_their_mean_size": 55.6}}}, {"quantity": "the reaction energy, in eV", "methods_and_checks": ["Plane-wave PAW DFT on slabs in VASP 6.6.1, with no zero-point terms. A learned potential proposed the structures, r²SCAN+rVV10 converged them, and any other method is a single point on those. Where 17 saddles from the same search were set against experiments, mostly for small molecules on silicon and metals, r²SCAN+rVV10's energy from the gas was off by 0.38 eV on average (70% of their mean size), and too low in 16. Against seven measured activation energies of eliminations from silanes, halodisilanes and germanes in the gas, r²SCAN+rVV10 with zero-point terms was off by 0.18 eV on average (8%), and missed our mark on the changes between like reactions (0.28 eV off, or about 100% of their mean size). On those molecules ωB97M-V (7%) and CCSD(T) (5%) met our marks. The highest step of one atom's removal didn't predict the measured activation energies of eight whole etches of Si and SiO₂, and missed our mark. Three of those, all by halogens or their atoms, had a stage for which no path to a stable product was found, and the other five were off by 0.8 eV on average (about 80%). These checks, and any counts of repeated searches, are from calculations in our DFT code, another code. The quickest 26 of 28 steps that were searched afresh in both codes had the same sort of outcome, though in one a search found only a part of the path. Their r²SCAN+rVV10 barriers and other energies differed by a mean 0.018 eV (under 2%), and by at most 0.05 eV but for two reaction energies (0.13 and 0.28 eV), whose searches probably found different products. The other 2 weren't compared. RPBE has no dispersion term, so can put a state that dispersion binds, as it does a large adsorbed molecule, far too high. The methods' agreement is therefore also counted without it. A value “on a cluster” is a hybrid's on the slab, corrected to the named method on a cluster that is cut from it, and so isn't independent of that hybrid's."], "members": [{"member": "α-cristobalite SiO₂(101) with 4.9 Cl per nm²; site 1; (*O)₃SiCl; bond to *O (a back bond)", "note": "It's to the lowest product found, which is at another bond or site than the path. The path's own is +0.48 eV in r²SCAN+rVV10.", "r²SCAN+rVV10": -0.4, "HSE06-D3(BJ)": -0.22, "rev-vdW-DF2": -0.29, "RPBE": 0.08}, {"member": "β-Si₃N₄(0001) with 6.0 Cl and 6.0 NH per nm²; site 1; (*N)₂(*NH)SiCl; bond to *N (a back bond)", "note": "Its own record lists a doubt. It's to the lowest product found. The path's own is +0.23 eV in r²SCAN+rVV10.", "r²SCAN+rVV10": -0.1, "HSE06-D3(BJ)": 0.14, "rev-vdW-DF2": 0.03, "RPBE": 0.28}, {"member": "β-Si₃N₄(0001) with 6.0 Cl and 6.0 NH per nm²; site 1; (*N)₂(*NH)SiCl; bond to *NH (a back bond)", "note": "Its own record lists a doubt. Its path passes a lower adduct in which the bond stays as a dative one (intermediate 2, 0.87 eV below the product in r²SCAN+rVV10 with the relay still bound, and perhaps far less without it), and like steps that are written as additions stop at that adduct.", "r²SCAN+rVV10": 1.29, "CCSD(T) on a cluster": 1.51, "HSE06-D3(BJ)": 1.43, "rev-vdW-DF2": 1.25, "RPBE": 1.77, "ωB97M-V on a cluster": 1.43}], "agreement": {"margin": 0.03, "all methods but RPBE and CCSD(T) on a cluster and ωB97M-V on a cluster": {"on_each_member's_sign": {"agree": 2, "disagree": 1}, "on_each_pair's_order": {"agree": 3, "disagree": 0}}, "all methods": {"on_each_member's_sign": {"agree": 1, "disagree": 2}, "on_each_pair's_order": {"agree": 3, "disagree": 0}}, "HSE06-D3(BJ) against r²SCAN+rVV10": {"on_each_member's_sign": {"agree": 2, "disagree": 1}, "on_each_pair's_order": {"agree": 3, "disagree": 0}, "mean_difference": 0.187, "mean_absolute_difference_as_percent_of_the_mean_size": 31.3, "mean_absolute_difference_in_changes_between_members_as_percent_of_their_mean_size": 5.9}, "rev-vdW-DF2 against r²SCAN+rVV10": {"on_each_member's_sign": {"agree": 2, "disagree": 0, "too_close_to_tell": 1}, "on_each_pair's_order": {"agree": 3, "disagree": 0}, "mean_difference": 0.0667, "mean_absolute_difference_as_percent_of_the_mean_size": 15.6, "mean_absolute_difference_in_changes_between_members_as_percent_of_their_mean_size": 10.1}, "RPBE against r²SCAN+rVV10": {"on_each_member's_sign": {"agree": 1, "disagree": 2}, "on_each_pair's_order": {"agree": 3, "disagree": 0}, "mean_difference": 0.447, "mean_absolute_difference_as_percent_of_the_mean_size": 74.9, "mean_absolute_difference_in_changes_between_members_as_percent_of_their_mean_size": 5.9}}}]}